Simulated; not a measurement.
{"formula": "BaAgSF", "space_group": "P4/nmm", "property": "point defect", "of": {"defect": "interstitial H"}, "method": {"name": "HSE06 supercell at one k-point, with the atoms held where r²SCAN left them after a search in PBEsol, and corrected for its size", "program": "VASP 6.6.1, with our DFT code for the band gap and the permittivities, and pydefect 0.10.1 for the correction", "known_error": "Hydrogen's levels were 0.09 eV from measured ones on average in eight semiconductors."}, "notes": ["Charges from +1 to −1 were calculated, in a supercell of 48 atoms whose images lie 9.5 Å apart. There, at one mean-value k-point, away from Γ, VASP relaxed eleven defect structures with PBEsol, and then, with r²SCAN, the best at each charge that the defect held. A relaxation stops, often at its first step in the second functional, once it is predicted to gain under 4 meV more in the first or 8 meV in the second, and that gain is counted. One that runs out of steps may have up to 50 meV left. The size correction (after Kumagai and Oba) uses a static permittivity of 12.3 to 17.7 by axis.", "Only its likeliest places were calculated, so a lower one may have been missed. Only the nearest neighbours are listed, so longer bonds may be left out.", "The remaining notes are on the crystal's structure and ground state.", "r²SCAN puts Cu's and Ag's filled d levels too high, so such a compound's gap is typically 0.6 to 1.1 eV too narrow, and can close."], "caution": "Some of these results are doubtful; see the notes after them.", "structure": {"origin_choice": 2, "cell": {"a": 4.245, "c": 9.37}, "sites": [["Ag", "2a", 0.75, 0.25, 0], ["Ba", "2c", 0.25, 0.25, 0.3339], ["S", "2c", 0.25, 0.25, 0.8239], ["F", "2b", 0.75, 0.25, 0.5]], "relaxed_in": "r²SCAN", "starting_structure": "a calculated one from the Materials Project"}, "values": {"host_band_gap_eV": 2.52, "stable_charges": null, "transition_levels": [{"charges": "+1/-1", "above_valence_band_eV": null, "below_conduction_band_eV": null}]}, "ground_state": {"method": "r²SCAN", "program": "our DFT code", "energy_above_hull_meV_per_atom": 0, "magnetic_order": "none"}, "notes_on_the_results": {"notes": ["VASP then ran HSE06 on two of the defect's structures and on the perfect cell, with the atoms held. Those are the states that were stable in r²SCAN or might become so, and the hybrid hasn't tested any other charge. The valence-band top is the perfect cell's highest level, moved by r²SCAN's step from its k-point to the true top, and the gap of 2.5 eV is HSE06's by our DFT code.", "As the Fermi level rises through the gap, the defect's charge seems to go from +1 to −1. (+1/−1) isn't settled: at a charge of 0, the search for a trapped electron found only one that has at most a quarter of its orbital on any one atom, and whose depth this method can't give. Such a carrier can still be a small polaron that one atom shares with its neighbours. By r²SCAN or r²SCAN+rVV10, with the self-interaction taken out, most that we examined had over two thirds of their orbital on seven atoms. Whatever that state's energy, the charges +1 and −1 cross 1.74 eV above the valence-band top and 0.78 eV below the conduction-band bottom, so the donor level is at least that deep. The charge of −1 may not be stable at all, since the state at a charge of 0 may lie lower.", "Counting from the valence-band top, the study from r²SCAN's energies, in the same gap, has (+1/−1) unsettled at 1.69 eV.", "At a charge of +1, it has 1 S at 1.36 Å. At a charge of −1, it has 2 Ag at 1.80 to 1.88 Å and 1 Ba at 2.51 Å.", "HSE06 often makes so wide a gap too narrow, by a few tenths of an eV or, in the widest, by over 2 eV, so levels may lie further from one edge or both than is given, and one just inside the true gap may be missed."]}, "run_times": {"this_property": ["Our DFT code, r²SCAN single point (8 atoms, 64 k-points): 4 s on 4 vCPUs (Intel Xeon 6975P-C).", "Our DFT code, HSE06 single point (8 atoms, 64 k-points): 10 s on 16 vCPUs (AMD EPYC).", "Our DFT code, r²SCAN single point with band energies (8 atoms, 147 k-points, bands at 4 k-points): 12 s on 4 vCPUs (Intel Xeon Platinum 8259CL).", "Our DFT code, r²SCAN DFPT Γ-point phonons, permittivity and Born charges with their ground state (8 atoms, 100 k-points, further k-points of its own for the field's response): 27 s on 16 vCPUs (AMD EPYC).", "pydefect, finite-size charge corrections, 19 runs: 2 to 5 s each on 4 vCPUs, summing to 49 s.", "Its runs, timed or not, include those on the perfect crystal, and the semilocal search for the defect's structures."]}}